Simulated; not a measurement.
{"formula": "AgScCl4", "space_group": "C2/m", "property": "refractive index and optical absorption", "method": {"name": "r²SCAN+rVV10 by independent particles, moved to HSE06's gap, without excitons, local fields, phonons or spin–orbit coupling", "program": "dft", "known_error": "In our tests on 54 crystals with direct gaps over 1.2 eV, it missed the refractive index measured below the gap by 3% on average, while Abbe numbers were about a quarter too high, and absorption near the edge was often only half the measured."}, "notes": ["Local fields would lower the index and the absorption most for light polarised perpendicular to its layers. In our tests on four layered semiconductors, that index less the one within the layers was 0.2 to 0.6 too high, so a large birefringence may be half the real one, and a small one many times too small or of the wrong sign.", "The onsets share the error of HSE06's gap. In our tests on 80 compounds of Cu or Ag, HSE06 missed the measured gap by 0.35 eV on average, and was usually too narrow.", "Coordinates of k are in the reciprocal axes of the conventional cell.", "The remaining notes are on the crystal's structure and ground state.", "r²SCAN+rVV10 puts Cu's and Ag's filled d levels too high, so such a compound's gap is typically 1 to 2 eV too narrow, and can close."], "values": {"refractive_index_at_long_wavelengths": 1.9, "electronic_permittivity": 3.6, "refractive_index_at_589_nm": 1.95, "refractive_index_at_589_nm_by_polarisation": {"nearly perpendicular to the bc plane": 1.86, "along b": 1.95, "at 8° from c": 2.04}, "birefringence_at_long_wavelengths": 0.136, "birefringence_at_589_nm": 0.174, "abbe_number": 22, "onset_of_direct_absorption_at_1_per_μm_eV": 3.68, "onset_above_band_gap_eV": 0.54, "onset_of_direct_absorption_at_10_per_μm_eV": 3.83, "direct_absorption_at_589_nm_per_μm": 0, "efficiency_of_an_ideal_solar_cell_0.5_μm_thick_by_direct_absorption_percent": 0.6}, "structure": {"cell": {"a": 13.132, "b": 3.73, "c": 6.973, "beta": 121.66}, "sites": [["Ag", "2a", 0, 0, 0], ["Sc", "2d", 0, 0.5, 0.5], ["Cl", "4i", 0.1322, 0, 0.5062], ["Cl", "4i", 0.3863, 0, 0.0873]], "relaxed_in": "r²SCAN+rVV10", "starting_structure": "a calculated one from the Alexandria database"}, "ground_state": {"method": "r²SCAN+rVV10", "program": "dft", "energy_above_hull_meV_per_atom": 39, "magnetic_order": "none"}, "notes_on_the_results": {"notes": ["Every transition is moved up by 1.17 eV, which makes the least direct gap 3.14 eV, as in HSE06. That is also its band gap.", "The transition across r²SCAN+rVV10's least direct gap, at the zone-boundary point k = (1, 0, −0.5), is forbidden or nearly so: its Kane energy 2|p|²/m is under 0.01 eV. The first transition at that point whose mean Kane energy is 1 eV or more lies 2.92 eV higher.", "Direct absorption that is under 1 per μm, but can still matter in a thick piece, begins at the least direct gap of 3.14 eV.", "Some polarisation reaches 1 per μm at 3.67 eV, and at 3.92 eV all of them do, a spread of 0.26 eV. The first polarisation lies at 11° from c and the last at 20° from a, 89° apart.", "Up to 10 eV, the mean ε₂, smoothed by 0.1 eV, has peaks of 1.9 at 4.1 eV and 4.8 at 8.0 eV.", "Sunlight (AM1.5G) offers 1.2 mA/cm² above the band gap of 3.14 eV, of which a film 500 nm thick on a mirror, with no reflection at its front, absorbs 0.2. With only the radiative loss of a perfect absorber with that gap, a film's efficiency would be 0.6%."]}, "run_times": {"this_property": ["HSE06 single point with band energies (6 atoms, 72 k-points, bands at 7 k-points): 10 s on 16 vCPUs (AMD EPYC).", "r²SCAN+rVV10 single point with independent-particle optics (6 atoms, 135 k-points, 62 bands, k·p interpolation between the k-points): 40 s on 4 vCPUs (Intel Xeon).", "r²SCAN+rVV10 single point with independent-particle optics (6 atoms, 135 k-points, 1 k-point for the optics, 17 empty bands): 24 s on 4 vCPUs (Intel Xeon).", "Together these used 6.9 vCPU-minutes."]}}